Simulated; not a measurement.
{"property": "capture of carriers at a defect's level", "host": "β-Ga₂O₃", "formula": "Ga2O3", "space_group": "C2/m", "defect": "Hf on a site of Ga next to Li on a site of Ga", "symbol": "Hf_Ga–Li_Ga", "level": "(+1/0)", "lies_on": "site 1 of Ga's 2 kinds (4 O at a mean 1.84 Å in the crystal) and site 2 of Ga's 2 kinds (6 O at a mean 2.00 Å in the crystal)", "method": "Every value is calculated by DFT, and not measured, in our plane-wave PAW DFT code. Each is under its method's name: the screened hybrid HSE06; DD-r²SCAN, which is r²SCAN with a share of 1/ε∞ = 0.265 of unscreened exact exchange; the middle-range hybrid HISS; or plain r²SCAN, whose gap is too narrow. The cell has 170 sites, on r²SCAN's lattice, with one mean-value k-point and smooth cutoffs centred on 510 eV (HSE06 and HISS) and 540 eV (DD-r²SCAN and r²SCAN). Each charge's start came from a search of many sites, shapes and spins in r²SCAN and HSE06, on an earlier build. HSE06 relaxed those starts. To find two states that a downhill path joins, one charge's structure is then given the other charge and relaxed. Each method relaxed both states at those spins, and followed each along the line through the minima, with closed shells kept unpolarised. Lower electronic states were searched for at both minima's structures, and not at the other points. The points take a looser SCF tolerance than the default, which moved a test's energy by under 0.2 meV. Where the carrier leaves its orbital on the defect, the difference of the two curves is extended as a straight line. Levels have Kumagai and Oba's correction (Phys. Rev. B 89, 195205), and count from that method's own band edges. The ions beyond the cell are added, as a second vibration that a point charge displaces, to the relaxation energies, Huang–Rhys factors, light, barriers and cross-sections. Cross-sections follow Alkauskas, Yan and Van de Walle (Phys. Rev. B 90, 075202), on each method's anharmonic curves. All take HSE06's electron–phonon coupling with the bands within 26 meV of the edge, uncorrected for the cell's charge, and a point charge's Sommerfeld factor at HSE06's harmonic mean mass. That analysis is by our own code. There is no spin–orbit coupling, dispersion term, vibrational entropy or narrowing of the gap by vibrations.", "lab_check": {"result": "This kind missed most of the marks that were set before it was compared with measurements. Only its levels passed. The figures are HSE06's, mostly for Si, Ge and GaN, and no gate oxide or silicon nitride was checked.", "levels": "Passed in HSE06 and DD-r²SCAN, and missed in the other two. 55 of 57 were found, and missed by 0.13 eV on average (10% of the gap), and by up to 0.67. DD-r²SCAN's missed by 0.13, HISS's by 0.18 and r²SCAN's by 0.28. Differences within a host missed by 0.14 eV, which is 90% of their mean size, though those over 0.2 eV had the right sign in 93% of pairs. The only three in oxides (Ga₂O₃ and ZnO) were all about 0.4 eV too shallow (34 to 71% of their depth). HSE06's gaps of GaN and AlN are 8% too narrow, and the other hybrids' 5 to 16% too wide. Oxides' gaps may be further off.", "relaxation_energies": "Missed. 20 were too large by 0.17 eV on average (53% of the measured mean), as an offset and not a factor, and the other hybrids' were larger still. In GaN about 0.07 eV of that comes from how the measured ones are defined. Changes within a host were good to 28%, and those over 0.1 eV had the right sign in 96% of pairs. Ten phonon energies were 37% too low, largely as they leave out the ions beyond the cell.", "light": "Missed. All 16 energies were too low, by 0.45 eV on average (17%; DD-r²SCAN's missed by 12% and HISS's by 11%) and by up to 1.3 in ZnO, though changes over 0.2 eV within a host all had the right sign. Ten widths in GaN were within 11% on average, but their order was unreliable.", "cross_sections": "Missed badly. 30 of 44 got a value. The 16 that release under three times their relaxation energy were off by a median factor of 10, and by up to 10⁵. The other 14 were off by a median factor of about 6,000, and by up to 10¹⁰ or more, nearly all too low, as were all 7 at attractive centres.", "barriers": "Missed. The cross-sections' own had a value for only 11, which missed by 0.02 eV on average, or as much as their size. Of the 16 classical barriers on the curves, 8 were under 0.1 eV, and the rest were 0.12 to 2.3 eV. So a high barrier or a small cross-section here doesn't show that the real capture is slow."}, "known_error": "A random sample, of 69 levels of 25 defects, was repeated in HSE06 in a cell about twice as large, at one k-point. In gaps over 2 eV the levels moved by 0.3% of the gap on average, the relaxation energies by 1.5% of their mean and the barriers by 5% of theirs. In narrower gaps those were 1.3%, 7% and 27%, the last mostly in a few cases. Cross-sections typically moved under twofold, but at worst by over 10⁵ (in Ge). By the later, fuller set of those repeats, about one in nine distances between the minima, and one in seven Huang–Rhys factors, moved by 10% or more. Searching 26 crossings in all coordinates changed their barriers by about 20% of their mean, and lowered 5 by over 0.1 eV. In a small cell, VASP's HSE06 repeated 172 sums of the two relaxation energies to 0.3% of their mean in the wider gaps, and to 0.5% in the narrower. In one more it ended in another electronic state, and was 55% higher. A barrier that rests on an extended curve is rough. Searching 61 defects again, with three times the random moves, found a lower state at 7 of their 183 stable charges (4%).", "definitions": "Q is the mass-weighted distance along the straight line from the higher charge's minimum (x = 0) to the lower's (x = 1). A charge's relaxation energy is its energy at the other's structure above its own minimum. Its phonon energy is from the cell's curvature along Q about that minimum, and its Huang–Rhys factor counts the phonons in its relaxation. A barrier on the curves is the least classical energy at which the two states meet, with the carrier at its band's edge. Tunnelling or a crossing off the line can make a real activation energy far lower, and a repulsive centre's field adds to it. Marcus's is (released − λ)²/4λ, for the mean relaxation energy λ, where the two are within twofold. A capture is inverted if it releases more than the final charge's relaxation energy. Light's energies are vertical ones, between the level and that band's edge. They're given where they lie in the gap and both charges keep the carrier on the defect, and don't show that it glows. A width is at half height, for a Gaussian. It takes one vibration along the line for all those in the cell, and so is narrower than they would give wherever soft and stiff ones both take part. A cross-section is for direct capture by many phonons alone, into one final structure, and is the coefficient over √(3kT/m), with the density-of-states mass. It leaves out capture through excited or hydrogen-like states, other vibrations, Auger capture and light, so a real one can be far larger. The carrier is taken to be in its band, though many oxides trap holes by themselves. A host's atom between the sites, with an empty site beside it, has sometimes just swung aside by about 1 Å, with its bonds whole. A small v is a vacancy.", "notes_with_values_in_HSE06_unless_they_name_another_method": ["In this host HSE06 traps a hole with no defect, about 0.24 eV from its band's edge. So a defect binds one only by as much as its level is deeper than that.", "Some of these results are doubtful; see the notes after them."], "band_gap_eV": {"HSE06": 4.21, "DD-r²SCAN": 5.54, "HISS": 5.39, "r²SCAN": 3.02}, "level_above_valence_band_eV": {"HSE06": 1.07, "DD-r²SCAN": 1.88, "HISS": 1.69, "r²SCAN": 0.3}, "distance_between_the_minima_u½Å": {"HSE06": 2.35, "DD-r²SCAN": 2.41, "HISS": 2.45, "r²SCAN": 1.96}, "longest_move_of_an_atom_Å": {"HSE06": 0.21, "DD-r²SCAN": 0.18, "HISS": 0.17, "r²SCAN": 0.18}, "part_of_each_relaxation_energy_from_ions_beyond_the_cell_eV": 0.3, "states": [{"charge": 1, "net_spin_μB": 2, "structure_in_HSE06": "One Hf lies on a 6-fold site of Ga, with 6 O at 2.03 to 2.15 Å. One Li lies on a 4-fold site of Ga, with 4 O at 1.82 to 1.94 Å. Those two atoms are 3.27 Å apart.", "relaxation_is_a_rough_one_from_an_extended_curve_in": "r²SCAN", "relaxation_energy_eV": {"HSE06": 1.08, "DD-r²SCAN": 1.29, "HISS": 1.36, "r²SCAN": 0.61}, "phonon_energy_meV": {"HSE06": 36, "DD-r²SCAN": 37, "HISS": 37, "r²SCAN": 31}, "Huang_Rhys_factor": {"HSE06": 26.0, "DD-r²SCAN": 31.0, "HISS": 32.0, "r²SCAN": 14.0}}, {"charge": 0, "net_spin_μB": 1, "structure_in_HSE06": "One Hf lies on a 6-fold site of Ga, with 6 O at 2.03 to 2.16 Å. One Li lies on a 4-fold site of Ga, with 4 O at 1.82 to 1.99 Å. Those two atoms are 3.32 Å apart.", "relaxation_energy_eV": {"HSE06": 1.19, "DD-r²SCAN": 1.41, "HISS": 1.48, "r²SCAN": 0.76}, "phonon_energy_meV": {"HSE06": 41, "DD-r²SCAN": 43, "HISS": 43, "r²SCAN": 33}, "Huang_Rhys_factor": {"HSE06": 26.0, "DD-r²SCAN": 30.0, "HISS": 31.0, "r²SCAN": 18.0}}], "electron_capture": {"reaction": "Hf_Ga–Li_Ga(+1) + e⁻ → Hf_Ga–Li_Ga(0)", "centre": "attractive", "energy_released_eV": {"HSE06": 3.14, "DD-r²SCAN": 3.66, "HISS": 3.7, "r²SCAN": 2.72}, "barrier_rests_on_an_extended_curve_in": "HSE06, DD-r²SCAN and HISS", "barrier_on_the_curves_eV": {"HSE06": "0.8 to 1.2, by where the extension begins"}, "Marcus's_barrier_eV": {"HSE06": 0.88, "DD-r²SCAN": 0.99, "HISS": 0.92, "r²SCAN": 1.52}, "emitted_light_eV": {"HSE06": 1.95, "DD-r²SCAN": 2.26, "HISS": 2.22, "r²SCAN": 1.97}, "its_width_at_0_K_eV": {"HSE06": 0.48, "DD-r²SCAN": 0.6, "HISS": 0.62, "r²SCAN": 0.46}, "absorbed_light_that_frees_the_carrier_eV": {"DD-r²SCAN": 4.96, "HISS": 5.06}, "doubts_on_the_cross_section": "The coupling along the line is very weak, as it is where symmetry forbids it, so other vibrations, or a band just past the edge, may carry the capture. An attractive centre often captures much faster through its hydrogen-like states.", "direct_multiphonon_cross_section_at_300_K_cm²": {"DD-r²SCAN": "under 1e-24", "HISS": "under 1e-24", "r²SCAN": "under 1e-24"}, "in_HSE06": {"coupling_eV_per_u½Å": 0.0032, "coupling_taken_at": "Hf_Ga–Li_Ga(+1)", "Sommerfeld_factor_at_300_K": 7.7}}, "hole_capture": {"reaction": "Hf_Ga–Li_Ga(0) + h⁺ → Hf_Ga–Li_Ga(+1)", "centre": "neutral", "energy_released_eV": {"HSE06": 1.07, "DD-r²SCAN": 1.88, "HISS": 1.69, "r²SCAN": 0.3}, "barrier_rests_on_an_extended_curve_in": "HSE06, DD-r²SCAN, HISS and r²SCAN", "barrier_on_the_curves_eV": {"HSE06": 0.0, "DD-r²SCAN": 0.08, "HISS": 0.02, "r²SCAN": 0.05}, "Marcus's_barrier_eV": {"HSE06": 0.0, "DD-r²SCAN": 0.05, "HISS": 0.01, "r²SCAN": 0.05}, "emitted_light_eV": {"DD-r²SCAN": 0.59, "HISS": 0.33}, "absorbed_light_that_frees_the_carrier_eV": {"HSE06": 2.26, "DD-r²SCAN": 3.28, "HISS": 3.17, "r²SCAN": 1.06}, "direct_multiphonon_cross_section_at_300_K_cm²": {"HSE06": 1.8e-15, "DD-r²SCAN": 2.9e-16, "HISS": 1.1e-15, "r²SCAN": 3.4e-16}, "its_range_among_the_hybrids_in_decades": 0.8, "in_HSE06": {"coupling_eV_per_u½Å": 0.0089, "coupling_taken_at": "Hf_Ga–Li_Ga(+1)", "Sommerfeld_factor_at_300_K": 1.0, "coefficient_at_300_K_cm³_per_s": 1.1e-08, "cross_section_cm²": {"150 K": 2.9e-15, "450 K": 1.3e-15}, "its_activation_energy_near_300_K_eV": -0.02}}, "agreement_between_methods": {"the_level_lies": {"in the gap's lower half": "HSE06, DD-r²SCAN, HISS and r²SCAN"}, "the_lower_barrier_on_the_curves_is": {"the hole's": "DD-r²SCAN, HISS and r²SCAN"}, "the_electron's_capture_is": {"inverted": "HSE06, DD-r²SCAN, HISS and r²SCAN"}, "the_hole's_capture_is": {"not inverted": "HSE06 and r²SCAN", "inverted": "DD-r²SCAN and HISS"}, "range_of_λ_among_the_hybrids_as_percent_of_its_mean": 22}, "atoms_in_HSE06": {"orbital_that_takes_the_carrier": "By Löwdin's projections at x = 0.5 and one k-point, which can make like atoms differ, it has 70% on O3 (mostly p) and 10% on O10 (mostly p), and 2% on the half of the atoms that is furthest from the defect.", "columns": "atom | place at x = 0, in Å from the defect's middle | move to x = 1, in Å | moments at x = 0 and 1, in μB | Bader charges likewise", "nearest_atoms": ["Hf1 | 0.71 0.71 -1.29 | 0.01 -0.01 0.00 | 0.00 0.00 | 2.78 2.77", "Li1 | -0.71 -0.71 1.29 | -0.08 -0.08 -0.03 | 0.01 0.01 | 0.89 0.89", "O1 | -1.77 0.75 1.08 | 0.00 0.01 0.00 | 0.01 0.01 | -1.37 -1.36", "O2 | 0.68 -0.84 0.06 | -0.01 0.00 0.00 | 0.00 0.00 | -1.39 -1.39", "O3 | -1.75 -2.31 1.04 | -0.05 0.02 0.08 | 0.79 0.02 | -0.81 -1.36", "O4 | -0.37 -0.77 3.20 | 0.01 0.00 0.00 | 0.86 0.86 | -0.77 -0.77", "O5 | -1.28 0.75 -1.67 | 0.01 0.00 -0.01 | 0.00 0.00 | -1.35 -1.36", "O6 | 1.09 -0.85 -2.54 | 0.03 0.01 -0.01 | 0.00 0.00 | -1.36 -1.36", "O7 | 1.10 2.33 -2.50 | 0.00 0.00 0.00 | 0.00 0.00 | -1.36 -1.36", "O8 | 2.72 0.79 -0.61 | 0.01 0.01 0.00 | 0.00 0.00 | -1.38 -1.38", "O9 | 0.58 2.29 0.16 | 0.01 0.00 0.00 | 0.00 0.00 | -1.38 -1.38", "Ga1 | -0.69 -3.83 1.44 | -0.10 0.10 -0.01 | 0.01 0.00 | 1.98 1.97", "O10 | -1.21 -2.29 -1.45 | 0.05 0.01 -0.20 | 0.10 0.00 | -1.29 -1.34", "O11 | -3.54 -0.80 -0.59 | 0.02 0.03 -0.01 | 0.00 0.00 | -1.34 -1.34", "Ga2 | -3.75 -2.29 0.79 | 0.13 0.00 0.05 | 0.01 0.00 | 2.05 2.04", "O12 | -3.51 -3.82 -0.60 | 0.01 -0.03 -0.01 | 0.00 0.00 | -1.34 -1.35", "O13 | -5.58 -2.30 0.12 | 0.06 0.00 0.00 | 0.00 0.00 | -1.35 -1.34"]}, "curves_in_HSE06": {"columns": "x | Q in u½Å | the cell's energy in eV above its own minimum, of Hf_Ga–Li_Ga(+1) | of Hf_Ga–Li_Ga(0). Brackets mark a point that the curve leaves out, as one charge's electrons are changing their state there or before it, and a dash one that wasn't obtained.", "points": ["-1.74 | -4.08 | 2.606 | –", "-1.28 | -3.00 | 1.403 | –", "-0.40 | -0.95 | 0.141 | (1.385)", "0.00 | 0.00 | 0.000 | 0.892", "0.25 | 0.59 | 0.053 | 0.553", "0.50 | 1.18 | 0.211 | 0.259", "0.75 | 1.76 | 0.470 | 0.067", "1.00 | 2.35 | (0.784) | 0.000", "1.36 | 3.21 | (1.121) | 0.152", "1.72 | 4.04 | – | 0.616", "2.07 | 4.85 | – | 1.418", "2.42 | 5.68 | – | 2.623"]}, "host_crystal": {"primitive_cell_Å": ["0.0000 3.0398 0.0000", "-1.3888 0.0000 5.6410", "6.1283 -1.5199 0.0022"], "supercell_matrix": [[-2, -2, -1], [-4, 1, 0], [1, -1, -2]], "nearest_image_Å": 12.6, "means_over_directions_in_r²SCAN": {"optical_permittivity": 3.78, "static_permittivity": 11.0, "mean_longitudinal_optical_phonon_meV": 80}, "masses_of_one_band_and_valley_in_HSE06": {"electron": {"density_of_states": 0.27, "harmonic_mean": 0.27}, "hole": {"density_of_states": 3.7, "harmonic_mean": 3.6}}}, "notes_on_the_results": {"notes_with_values_in_HSE06_unless_they_name_another_method": ["This Hf_Ga–Li_Ga(0) lies 0.21 eV above the lowest that was found at that charge, which lies on site 2 of Ga's 2 kinds (6 O at a mean 2.00 Å in the crystal) and site 2 of Ga's 2 kinds (6 O at a mean 2.00 Å in the crystal). The level between the two charges' lowest states, which needs a change of site, is at 0.86 eV from the valence band's edge.", "In HSE06 the carrier changes its orbital on the defect between the minima. The curves keep to one orbital, so barriers beyond that change are less sure.", "In r²SCAN the carrier moves to other atoms on the way to the conduction band, and the curves follow it. Its first orbital might give a lower barrier."]}, "run_times": ["HSE06 relaxation and search for lower electronic states in our DFT code, 4 runs (170 atoms): 45 to 63 s each on one H100.", "HSE06 in our DFT code: both charges' relaxations, the points of both curves, and the searches for lower electronic states (170 atoms): 298 s on one H100.", "HSE06 relaxation of the perfect supercell, and band edges in the primitive cell, in our DFT code (170 atoms): 19 s on one H200.", "HSE06 electron–phonon couplings with the band edges in our DFT code (170 atoms): 258 s on one H100.", "DD-r²SCAN in our DFT code: both charges' relaxations, the points of both curves, and the searches for lower electronic states (170 atoms): 364 s on one H100.", "DD-r²SCAN relaxation of the perfect supercell, and band edges in the primitive cell, in our DFT code (170 atoms): 17 s on one H200.", "HISS in our DFT code: both charges' relaxations, the points of both curves, and the searches for lower electronic states (170 atoms): 359 s on one H100.", "HISS relaxation of the perfect supercell, and band edges in the primitive cell, in our DFT code (170 atoms): 51 s on one H200.", "r²SCAN in our DFT code: both charges' relaxations, the points of both curves, and the searches for lower electronic states (170 atoms): 1,401 s on 32 vCPUs (Intel Xeon 6975P-C).", "r²SCAN relaxation of the perfect supercell, and band edges in the primitive cell, in our DFT code (170 atoms): 20 s on 32 vCPUs (AMD EPYC)."]}